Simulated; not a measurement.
{"material": "Mg(0001) on Na₂O(111) (antifluorite structure)", "family": "metal films on ceramics with which they would react", "design": {"metal": "Mg(0001)", "substrate": "Na2O(111)"}, "interface": "Mg(0001) on Na₂O(111) (antifluorite structure)", "metal_structure": "hcp", "model": "A clean film on a clean face, at 0 K. It is strained to a common cell with at least six of its atoms to a layer, and never to a smaller one or a multiple of that, even where the two lattices match, so it usually meets the face at many different sites. The work of adhesion is the work to part them, or twice the metal's surface energy if that is less. The contact angle follows from it by the Young–Dupré equation.", "method": "r²SCAN+rVV10 with PAW, in the DFT code. The learned potential PET-MAD searched for the face's reconstruction and the film's placing, and DFT relaxed the lowest that it found, with the ceramic's lower half held and the film's outer layers rigid. There is no dipole correction. Each material's crystal, the ceramic's surface energy and the metal's were calculated once beforehand, and aren't among this design's timed runs. The crystals are from the DFT code, and a surface energy whose method isn't given above is from the DFT code.", "check_against_measurements": {"summary": "This method failed its check. On 45 pairs that would react, changes in the work of adhesion were 1.3 J/m² from those of liquid drops, mostly read at second hand, where 0.45 was allowed and predicting none gives 0.94. Under half of the large changes had the right sign. The drops' works were divided by 0.78, for temperature. A real drop lies on the products of its reaction, while this film lies on the unreacted crystal. The angle was not scored, and the height and any barrier are unchecked.", "properties": {}}, "work_of_adhesion_J_per_m2": 0.29, "work_to_part_J_per_m2": 0.29, "work_to_part_before_sides_relax_J_per_m2": 0.3, "work_to_part_by_PET_MAD_J_per_m2": 0.24, "given_back_as_sides_relax_J_per_m2": {"film": 0.01, "ceramic": 0.0}, "contact_angle_degrees": 124, "metal_surface_energy_J_per_m2": 0.66, "ceramic_surface_energy_mean_of_both_faces_J_per_m2": 0.49, "first_layer_above_highest_ceramic_atom_angstrom": 3.21, "first_layer_to_nearest_ceramic_atom": {"Mg–Na": {"least_angstrom": 3.37, "mean_angstrom": 3.53, "film_atoms": 13, "film_atoms_near_the_least": 13, "near_means_within_angstrom": 0.35}, "Mg–O": {"least_angstrom": 3.88, "mean_angstrom": 4.3, "film_atoms": 13, "film_atoms_near_the_least": 6, "near_means_within_angstrom": 0.35}}, "in_the_top_angstrom_of_a_cell_of_the_bare_face": "1 Na and 1 O", "area_angstrom2": 116.9, "film_principal_strains": [0.0123, 0.0123], "angle_as_laid_between_film_shortest_in_plane_bond_and_face_shortest_repeat_degrees": 13.9, "k_mesh": [3, 3, 1], "electron_barrier_with_HSE06_edges_eV": 2.41, "ceramic_HSE06_gap_on_its_mesh_eV": 3.55, "barrier_range_over_the_middle_atoms_eV": 0.08, "barrier_definition": "The bulk's HSE06 conduction edge, lined up on the electrostatic potential at the slab's middle atoms, less the slab's r²SCAN+rVV10 Fermi level. The range is the span of those atoms' line-ups. That span is between single sites of a thin, relaxed slab, and isn't the mean's error. In 173 test designs the innermost atoms alone moved the mean by at most about 0.25 eV.", "crystals": ["Na₂O is indexed in Fm-3m, with a = 5.478 Å, as DFT relaxed it. It started from the Crystallography Open Database's entry 1010876, which PET-MAD relaxed first."], "structure_relaxed_by_PET_MAD": {"cell_angstrom": [[11.62, 0.0, 0.0], [5.81, 10.063, 0.0], [0.0, 0.0, 30.106]], "elements": ["Na", "Na", "Na", "Na", "Na", "Na", "Na", "Na", "Na", "O", "O", "O", "O", "O", "O", "O", "O", "O", "Na", "Na", "Na", "Na", "Na", "Na", "Na", "Na", "Na", "Na", "Na", "Na", "Na", "Na", "Na", "Na", "Na", "Na", "O", "O", "O", "O", "O", "O", "O", "O", "O", "Na", "Na", "Na", "Na", "Na", "Na", "Na", "Na", "Na", "Na", "Na", "Na", "Na", "Na", "Na", "Na", "Na", "Na", "O", "O", "O", "O", "O", "O", "O", "O", "O", "Na", "Na", "Na", "Na", "Na", "Na", "Na", "Na", "Na", "Mg", "Mg", "Mg", "Mg", "Mg", "Mg", "Mg", "Mg", "Mg", "Mg", "Mg", "Mg", "Mg", "Mg", "Mg", "Mg", "Mg", "Mg", "Mg", "Mg", "Mg", "Mg", "Mg", "Mg", "Mg", "Mg", "Mg", "Mg", "Mg", "Mg", "Mg", "Mg", "Mg", "Mg", "Mg", "Mg", "Mg", "Mg", "Mg", "Mg", "Mg", "Mg", "Mg", "Mg", "Mg", "Mg", "Mg", "Mg", "Mg", "Mg", "Mg", "Mg"], "positions_angstrom": [[3.872, 2.235, 5.5], [5.809, 5.589, 5.5], [7.745, 8.944, 5.5], [7.745, 2.235, 5.5], [9.682, 5.589, 5.5], [11.619, 8.944, 5.5], [11.619, 2.235, 5.5], [13.556, 5.589, 5.5], [15.492, 8.944, 5.5], [1.935, 1.116, 6.307], [3.872, 4.471, 6.307], [5.809, 7.826, 6.307], [5.809, 1.116, 6.307], [7.745, 4.471, 6.307], [9.682, 7.826, 6.307], [9.682, 1.116, 6.307], [11.619, 4.471, 6.307], [13.556, 7.826, 6.307], [17.429, 10.062, 7.095], [13.556, 3.353, 7.095], [15.492, 6.707, 7.095], [9.682, 10.062, 7.095], [5.809, 3.353, 7.095], [7.745, 6.707, 7.095], [13.556, 10.062, 7.095], [9.682, 3.353, 7.095], [11.619, 6.707, 7.095], [1.936, 1.118, 8.681], [3.873, 4.472, 8.681], [5.81, 7.827, 8.681], [5.81, 1.118, 8.681], [7.747, 4.472, 8.681], [9.683, 7.827, 8.681], [9.683, 1.118, 8.681], [11.62, 4.472, 8.681], [13.557, 7.827, 8.681], [0.0, 0.0, 9.472], [1.937, 3.354, 9.472], [3.873, 6.709, 9.472], [3.873, 0.0, 9.472], [5.81, 3.354, 9.472], [7.747, 6.709, 9.472], [7.747, 0.0, 9.472], [9.684, 3.354, 9.472], [11.62, 6.709, 9.472], [3.869, 2.235, 10.282], [5.814, 5.588, 10.284], [7.746, 8.948, 10.289], [7.749, 2.234, 10.279], [9.686, 5.59, 10.287], [11.611, 8.946, 10.283], [11.616, 2.234, 10.286], [13.553, 5.588, 10.286], [15.491, 8.941, 10.284], [17.416, 10.056, 11.885], [13.552, 3.35, 11.892], [15.498, 6.7, 11.88], [9.676, 10.072, 11.898], [5.811, 3.349, 11.88], [7.745, 6.713, 11.885], [13.548, 10.062, 11.88], [9.673, 3.355, 11.89], [11.623, 6.722, 11.891], [3.867, 2.236, 12.626], [5.813, 5.586, 12.629], [7.733, 8.948, 12.644], [7.74, 2.232, 12.62], [9.678, 5.598, 12.629], [11.612, 8.955, 12.627], [11.605, 2.233, 12.627], [13.553, 5.591, 12.62], [15.489, 8.938, 12.63], [1.9, 1.108, 13.544], [3.878, 4.453, 13.536], [5.81, 7.813, 13.545], [5.811, 1.119, 13.538], [7.735, 4.482, 13.538], [9.678, 7.841, 13.543], [9.667, 1.113, 13.536], [11.603, 4.486, 13.528], [13.584, 7.833, 13.534], [11.112, 1.238, 16.829], [14.241, 2.029, 16.858], [15.071, 5.145, 16.927], [15.956, 8.227, 16.802], [17.331, 2.806, 16.825], [18.195, 5.892, 16.782], [19.139, 8.97, 16.715], [20.474, 3.53, 16.847], [21.342, 6.592, 16.841], [22.244, 9.723, 16.811], [23.613, 4.308, 16.95], [24.439, 7.402, 16.921], [19.548, 0.451, 16.81], [17.335, 9.485, 19.418], [14.638, 0.187, 19.424], [15.54, 3.296, 19.457], [16.436, 6.412, 19.444], [17.767, 0.975, 19.421], [18.659, 4.082, 19.425], [19.55, 7.168, 19.422], [20.9, 1.743, 19.431], [21.785, 4.84, 19.462], [22.67, 7.943, 19.454], [12.414, 2.507, 19.466], [13.298, 5.624, 19.491], [25.819, 8.725, 19.44], [11.061, 1.233, 22.043], [14.189, 2.007, 22.043], [15.083, 5.104, 22.043], [15.977, 8.2, 22.043], [17.318, 2.781, 22.043], [18.212, 5.878, 22.043], [19.105, 8.974, 22.043], [20.446, 3.555, 22.043], [21.34, 6.652, 22.043], [22.234, 9.748, 22.043], [23.575, 4.33, 22.043], [24.469, 7.426, 22.043], [19.552, 0.459, 22.043], [17.318, 9.49, 24.606], [14.636, 0.201, 24.606], [15.53, 3.297, 24.606], [16.424, 6.394, 24.606], [17.765, 0.975, 24.606], [18.658, 4.072, 24.606], [19.552, 7.168, 24.606], [20.893, 1.749, 24.606], [21.787, 4.846, 24.606], [22.681, 7.942, 24.606], [12.401, 2.523, 24.606], [13.295, 5.62, 24.606], [25.809, 8.716, 24.606]]}, "structure_relaxed_by_DFT": {"cell_angstrom": [[11.62, 0.0, 0.0], [5.81, 10.063, 0.0], [0.0, 0.0, 30.106]], "elements": ["Na", "Na", "Na", "Na", "Na", "Na", "Na", "Na", "Na", "O", "O", "O", "O", "O", "O", "O", "O", "O", "Na", "Na", "Na", "Na", "Na", "Na", "Na", "Na", "Na", "Na", "Na", "Na", "Na", "Na", "Na", "Na", "Na", "Na", "O", "O", "O", "O", "O", "O", "O", "O", "O", "Na", "Na", "Na", "Na", "Na", "Na", "Na", "Na", "Na", "Na", "Na", "Na", "Na", "Na", "Na", "Na", "Na", "Na", "O", "O", "O", "O", "O", "O", "O", "O", "O", "Na", "Na", "Na", "Na", "Na", "Na", "Na", "Na", "Na", "Mg", "Mg", "Mg", "Mg", "Mg", "Mg", "Mg", "Mg", "Mg", "Mg", "Mg", "Mg", "Mg", "Mg", "Mg", "Mg", "Mg", "Mg", "Mg", "Mg", "Mg", "Mg", "Mg", "Mg", "Mg", "Mg", "Mg", "Mg", "Mg", "Mg", "Mg", "Mg", "Mg", "Mg", "Mg", "Mg", "Mg", "Mg", "Mg", "Mg", "Mg", "Mg", "Mg", "Mg", "Mg", "Mg", "Mg", "Mg", "Mg", "Mg", "Mg", "Mg"], "positions_angstrom": [[3.872, 2.235, 5.5], [5.809, 5.589, 5.5], [7.745, 8.944, 5.5], [7.745, 2.235, 5.5], [9.682, 5.589, 5.5], [11.619, 8.944, 5.5], [11.619, 2.235, 5.5], [13.556, 5.589, 5.5], [15.492, 8.944, 5.5], [1.935, 1.116, 6.307], [3.872, 4.471, 6.307], [5.809, 7.826, 6.307], [5.809, 1.116, 6.307], [7.745, 4.471, 6.307], [9.682, 7.826, 6.307], [9.682, 1.116, 6.307], [11.619, 4.471, 6.307], [13.556, 7.826, 6.307], [17.429, 10.062, 7.095], [13.556, 3.353, 7.095], [15.492, 6.707, 7.095], [9.682, 10.062, 7.095], [5.809, 3.353, 7.095], [7.745, 6.707, 7.095], [13.556, 10.062, 7.095], [9.682, 3.353, 7.095], [11.619, 6.707, 7.095], [1.936, 1.118, 8.681], [3.873, 4.472, 8.681], [5.81, 7.827, 8.681], [5.81, 1.118, 8.681], [7.747, 4.472, 8.681], [9.683, 7.827, 8.681], [9.683, 1.118, 8.681], [11.62, 4.472, 8.681], [13.557, 7.827, 8.681], [0.0, 0.0, 9.472], [1.937, 3.354, 9.472], [3.873, 6.709, 9.472], [3.873, 0.0, 9.472], [5.81, 3.354, 9.472], [7.747, 6.709, 9.472], [7.747, 0.0, 9.472], [9.684, 3.354, 9.472], [11.62, 6.709, 9.472], [3.872, 2.238, 10.255], [5.813, 5.591, 10.258], [7.746, 8.946, 10.261], [7.748, 2.236, 10.254], [9.686, 5.592, 10.256], [11.618, 8.946, 10.256], [11.62, 2.235, 10.256], [13.557, 5.59, 10.255], [15.493, 8.942, 10.257], [17.422, 10.063, 11.862], [13.553, 3.356, 11.858], [15.494, 6.7, 11.859], [9.684, 10.071, 11.86], [5.813, 3.351, 11.854], [7.754, 6.708, 11.863], [13.555, 10.063, 11.853], [9.683, 3.355, 11.855], [11.625, 6.713, 11.858], [3.871, 2.235, 12.62], [5.82, 5.588, 12.63], [7.743, 8.948, 12.646], [7.747, 2.235, 12.62], [9.685, 5.598, 12.623], [11.62, 8.953, 12.622], [11.612, 2.232, 12.622], [13.56, 5.589, 12.615], [15.495, 8.938, 12.628], [1.923, 1.118, 13.469], [3.88, 4.455, 13.471], [5.812, 7.818, 13.466], [5.814, 1.119, 13.474], [7.749, 4.472, 13.472], [9.692, 7.843, 13.47], [9.671, 1.119, 13.473], [11.612, 4.479, 13.468], [13.57, 7.83, 13.471], [11.122, 1.252, 16.665], [14.24, 2.031, 16.715], [15.058, 5.145, 16.772], [15.949, 8.239, 16.629], [17.32, 2.802, 16.68], [18.174, 5.885, 16.602], [19.132, 8.967, 16.522], [20.466, 3.528, 16.697], [21.333, 6.586, 16.681], [22.243, 9.716, 16.652], [23.602, 4.318, 16.818], [24.438, 7.406, 16.772], [19.548, 0.461, 16.669], [17.334, 9.485, 19.256], [14.637, 0.187, 19.267], [15.542, 3.298, 19.306], [16.437, 6.41, 19.286], [17.766, 0.972, 19.274], [18.662, 4.08, 19.274], [19.547, 7.172, 19.255], [20.905, 1.741, 19.281], [21.781, 4.843, 19.314], [22.669, 7.94, 19.299], [12.415, 2.507, 19.316], [13.301, 5.624, 19.342], [25.82, 8.721, 19.291], [11.066, 1.232, 21.849], [14.194, 2.006, 21.849], [15.088, 5.103, 21.849], [15.982, 8.199, 21.849], [17.323, 2.78, 21.849], [18.216, 5.877, 21.849], [19.11, 8.973, 21.849], [20.451, 3.554, 21.849], [21.345, 6.651, 21.849], [22.239, 9.747, 21.849], [23.58, 4.329, 21.849], [24.474, 7.425, 21.849], [19.557, 0.458, 21.849], [17.322, 9.489, 24.412], [14.641, 0.2, 24.412], [15.535, 3.296, 24.412], [16.429, 6.393, 24.412], [17.77, 0.974, 24.412], [18.663, 4.07, 24.412], [19.557, 7.167, 24.412], [20.898, 1.748, 24.412], [21.792, 4.845, 24.412], [22.686, 7.941, 24.412], [12.406, 2.522, 24.412], [13.3, 5.619, 24.412], [25.814, 8.715, 24.412]]}, "notes_on_the_results": {"warnings": ["By PET-MAD's energies of known phases, these two would react, by 0.47 eV an atom. This is their contact before any new phase has grown."]}, "run_times": ["search of a film's placings with PET-MAD (133 atoms): 79 s on 16 vCPUs (Intel Xeon).", "r²SCAN+rVV10 relaxation of a slab, 5 runs (52 to 133 atoms): 48 to 551 s each on 16 vCPUs (AMD EPYC, Intel Xeon).", "r²SCAN+rVV10 relaxation of a joined cell (133 atoms): 417 s on 16 vCPUs (Intel Xeon).", "r²SCAN+rVV10 relaxation of a bare slab, 2 runs (81 atoms): 76 to 117 s each on 16 vCPUs (AMD EPYC).", "r²SCAN+rVV10 relaxation of a bare film in the DFT code, 2 runs (52 atoms): 39 to 58 s each on 16 vCPUs (AMD EPYC).", "r²SCAN+rVV10 single point of a crystal (3 atoms): 3 s on 16 vCPUs (AMD EPYC).", "HSE06 single point of a crystal (3 atoms): 6 s on 16 vCPUs (AMD EPYC).", "r²SCAN+rVV10 single point of a joined cell (133 atoms): 87 s on 16 vCPUs (AMD EPYC)."]}